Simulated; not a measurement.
{"series": "Wet etching of Si(NH₂)₃–NHCH₃, with 3 further water molecules", "what_changes": "the etchant", "about": "These values are gathered from the members' own records, and the series may have further members that aren't given here. A pair of members is compared in the methods that have both. The methods disagree on it if two put it in opposite orders, each by more than any stated margin, and it's otherwise too close to tell if one is within that margin. Signs are counted likewise. A percentage is null where the mean size is within the margin. Agreement between methods doesn't show that they're right.", "quantities": [{"quantity": "the free-energy barrier at 25 °C, in kJ/mol, as the largest rise from the separate reactants, their complex or an intermediate", "methods_and_checks": ["Each cluster is a free molecule, whose name gives the bond that breaks after a dash, or as atoms 1 and 2 of its SMILES, and one step's rate isn't a film's etch rate. The functionals' values are def2-TZVPD single points by PySCF 2.15.1, in SMD water unless another continuum is named, on B3LYP-D4's structures, which a learned potential proposed, and with B3LYP-D4's vibrations. Any CCSD(T) is Psi4 1.11's DLPNO, with MP2's correction to the basis limit and ωB97M-V's solvation. The separate reactants are the cluster alone, and the etchant with its waters, each at 1 mol/L but for water, which is pure. Every method's barrier is along the path whose top is the lowest found by ωB97M-V, though it may start from a minimum beside that path, and every method's highest free energy is on that same path, which needn't be the lowest by the other methods. These calculations missed their check against measurements. ωB97M-V's barriers are 13 kJ/mol (17%) off on average for molecules in water, and order 49 of 53 clearly different pairs rightly, but its differences are about as far off as the measured ones are large. Against films' etch rates it's 27 kJ/mol (30%) off for Si, Ge and their compounds, and 44 (54%) too low for metals' oxides. It orders only 24 of 35 clear pairs of films rightly, and wrongly makes nitride faster than silica in dilute HF, and Ge slower than Si in H₂O₂.", {"for": ["OH⁻", "H₃O⁺ (hydrolysis)", "water, helped by H₃PO₄"], "about": "Water's own path also runs in such a bath, so a barrier above water's doesn't mean that this etchant slows the step."}, {"for": ["HF with H₃O⁺"], "about": "The etchant's parts start together, and the cost of bringing them together from a dilute bath is left out."}]}, {"quantity": "the path's highest free energy above the separate reactants at 25 °C, in kJ/mol", "methods_and_checks": ["Each cluster is a free molecule, whose name gives the bond that breaks after a dash, or as atoms 1 and 2 of its SMILES, and one step's rate isn't a film's etch rate. The functionals' values are def2-TZVPD single points by PySCF 2.15.1, in SMD water unless another continuum is named, on B3LYP-D4's structures, which a learned potential proposed, and with B3LYP-D4's vibrations. Any CCSD(T) is Psi4 1.11's DLPNO, with MP2's correction to the basis limit and ωB97M-V's solvation. The separate reactants are the cluster alone, and the etchant with its waters, each at 1 mol/L but for water, which is pure. Every method's barrier is along the path whose top is the lowest found by ωB97M-V, though it may start from a minimum beside that path, and every method's highest free energy is on that same path, which needn't be the lowest by the other methods. These calculations missed their check against measurements. ωB97M-V's barriers are 13 kJ/mol (17%) off on average for molecules in water, and order 49 of 53 clearly different pairs rightly, but its differences are about as far off as the measured ones are large. Against films' etch rates it's 27 kJ/mol (30%) off for Si, Ge and their compounds, and 44 (54%) too low for metals' oxides. It orders only 24 of 35 clear pairs of films rightly, and wrongly makes nitride faster than silica in dilute HF, and Ge slower than Si in H₂O₂.", {"for": ["OH⁻", "H₃O⁺ (hydrolysis)", "water, helped by H₃PO₄"], "about": "Water's own path also runs in such a bath, so a barrier above water's doesn't mean that this etchant slows the step."}, {"for": ["HF with H₃O⁺"], "about": "The etchant's parts start together, and the cost of bringing them together from a dilute bath is left out."}], "members": [{"member": "water", "ωB97M-V": 63.3, "PBE0-D3(BJ)": 60.5, "r²SCAN-D4": 53.3, "LC-ωPBE-D3(BJ)": 60.6, "CCSD(T)": 70.5, "ωB97M-V in C-PCM": 72.7}, {"member": "OH⁻", "ωB97M-V": 75.2, "PBE0-D3(BJ)": 78.3, "r²SCAN-D4": 70.4, "LC-ωPBE-D3(BJ)": 82.6, "CCSD(T)": 80.0, "ωB97M-V in C-PCM": 80.9}, {"member": "H₃O⁺ (hydrolysis)", "ωB97M-V": -9.6, "PBE0-D3(BJ)": -12.8, "r²SCAN-D4": -14.2, "LC-ωPBE-D3(BJ)": -11.9, "ωB97M-V in C-PCM": -9.1}, {"member": "HF", "ωB97M-V": 0.4, "PBE0-D3(BJ)": 5.8, "r²SCAN-D4": -1.0, "LC-ωPBE-D3(BJ)": -0.3, "CCSD(T)": 4.7, "ωB97M-V in C-PCM": 18.1}, {"member": "F⁻", "ωB97M-V": 73.7, "PBE0-D3(BJ)": 75.3, "r²SCAN-D4": 66.3, "LC-ωPBE-D3(BJ)": 80.3, "CCSD(T)": 80.0, "ωB97M-V in C-PCM": 75.4}, {"member": "HF with H₃O⁺", "ωB97M-V": -42.4, "PBE0-D3(BJ)": -37.4, "r²SCAN-D4": -38.0, "LC-ωPBE-D3(BJ)": -44.3, "ωB97M-V in C-PCM": -47.0}, {"member": "H₃PO₄", "ωB97M-V": -6.2, "PBE0-D3(BJ)": -12.3, "r²SCAN-D4": -13.9, "LC-ωPBE-D3(BJ)": -11.4, "ωB97M-V in C-PCM": 7.0}, {"member": "water, helped by H₃PO₄", "ωB97M-V": -3.5, "PBE0-D3(BJ)": -7.0, "r²SCAN-D4": -9.5, "LC-ωPBE-D3(BJ)": -7.8, "ωB97M-V in C-PCM": 14.1}], "agreement": {"margin": 4.0, "all methods": {"on_each_member's_sign": {"agree": 5, "disagree": 2, "too_close_to_tell": 1}, "on_each_pair's_order": {"agree": 23, "disagree": 0, "too_close_to_tell": 5}}, "PBE0-D3(BJ) against ωB97M-V": {"on_each_member's_sign": {"agree": 6, "disagree": 0, "too_close_to_tell": 2}, "on_each_pair's_order": {"agree": 24, "disagree": 0, "too_close_to_tell": 4}, "mean_difference": -0.0625, "mean_absolute_difference_as_percent_of_the_mean_size": 11.2, "mean_absolute_difference_in_changes_between_members_as_percent_of_their_mean_size": 10.1}, "r²SCAN-D4 against ωB97M-V": {"on_each_member's_sign": {"agree": 6, "disagree": 0, "too_close_to_tell": 2}, "on_each_pair's_order": {"agree": 24, "disagree": 0, "too_close_to_tell": 4}, "mean_difference": -4.69, "mean_absolute_difference_as_percent_of_the_mean_size": 16.9, "mean_absolute_difference_in_changes_between_members_as_percent_of_their_mean_size": 9.8}, "LC-ωPBE-D3(BJ) against ωB97M-V": {"on_each_member's_sign": {"agree": 6, "disagree": 0, "too_close_to_tell": 2}, "on_each_pair's_order": {"agree": 24, "disagree": 0, "too_close_to_tell": 4}, "mean_difference": -0.388, "mean_absolute_difference_as_percent_of_the_mean_size": 11.3, "mean_absolute_difference_in_changes_between_members_as_percent_of_their_mean_size": 10.3}, "ωB97M-V in C-PCM against ωB97M-V": {"on_each_member's_sign": {"agree": 5, "disagree": 1, "too_close_to_tell": 2}, "on_each_pair's_order": {"agree": 23, "disagree": 0, "too_close_to_tell": 5}, "mean_difference": 7.65, "mean_absolute_difference_as_percent_of_the_mean_size": 25.7, "mean_absolute_difference_in_changes_between_members_as_percent_of_their_mean_size": 19.3}, "CCSD(T) against ωB97M-V": {"on_each_member's_sign": {"agree": 3, "disagree": 0, "too_close_to_tell": 1}, "on_each_pair's_order": {"agree": 5, "disagree": 0, "too_close_to_tell": 1}, "mean_difference": 5.65, "mean_absolute_difference_as_percent_of_the_mean_size": 10.6, "mean_absolute_difference_in_changes_between_members_as_percent_of_their_mean_size": 4.3}}}, {"quantity": "the free energy of the whole reaction with the neutral reagent, between separate molecules with no explicit water at 25 °C, in kJ/mol", "methods_and_checks": ["Each cluster is a free molecule, whose name gives the bond that breaks after a dash, or as atoms 1 and 2 of its SMILES, and one step's rate isn't a film's etch rate. The functionals' values are def2-TZVPD single points by PySCF 2.15.1, in SMD water unless another continuum is named, on B3LYP-D4's structures, which a learned potential proposed, and with B3LYP-D4's vibrations. Any CCSD(T) is Psi4 1.11's DLPNO, with MP2's correction to the basis limit and ωB97M-V's solvation. The separate reactants are the cluster alone, and the etchant with its waters, each at 1 mol/L but for water, which is pure.", "Against eight measured equilibria, ωB97M-V's net reactions are 28 kJ/mol (109%) too favourable for the four in which HF replaces a borate's OH, and 6 (47%) off on average for the rest.", {"for": ["HF"], "about": "Against the NBS tables (Wagman et al., J. Phys. Chem. Ref. Data 11, Suppl. 2, 1982), ωB97M-V in SMD hydrates a lone HF 14 kJ/mol (43%) too weakly, and a water 4 kJ/mol (16%) too strongly, which by itself makes the side with HF too high."}], "members": [{"member": "water", "ωB97M-V": -56.9, "PBE0-D3(BJ)": -54.3, "r²SCAN-D4": -59.4, "LC-ωPBE-D3(BJ)": -53.8, "CCSD(T)": -56.0, "ωB97M-V in C-PCM": -55.1}, {"member": "HF", "ωB97M-V": -103.1, "PBE0-D3(BJ)": -98.7, "r²SCAN-D4": -106.6, "LC-ωPBE-D3(BJ)": -99.7, "CCSD(T)": -100.8, "ωB97M-V in C-PCM": -98.2}, {"member": "H₃PO₄", "note": "The form of N[Si](N)(N)OP(=O)(O)O that is used has NH₃(Si) and O(P) in place of the named form's NH₂(Si) and OH(P), since none was found that is clearly lower by ωB97M-V.", "ωB97M-V": -91.6, "PBE0-D3(BJ)": -94.1, "r²SCAN-D4": -97.1, "LC-ωPBE-D3(BJ)": -96.5, "CCSD(T)": -90.8, "ωB97M-V in C-PCM": -76.5}], "agreement": {"margin": 4.0, "all methods": {"on_each_member's_sign": {"agree": 3, "disagree": 0}, "on_each_pair's_order": {"agree": 2, "disagree": 0, "too_close_to_tell": 1}}, "PBE0-D3(BJ) against ωB97M-V": {"on_each_member's_sign": {"agree": 3, "disagree": 0}, "on_each_pair's_order": {"agree": 3, "disagree": 0}, "mean_difference": 1.5, "mean_absolute_difference_as_percent_of_the_mean_size": 3.8, "mean_absolute_difference_in_changes_between_members_as_percent_of_their_mean_size": 14.9}, "r²SCAN-D4 against ωB97M-V": {"on_each_member's_sign": {"agree": 3, "disagree": 0}, "on_each_pair's_order": {"agree": 3, "disagree": 0}, "mean_difference": -3.83, "mean_absolute_difference_as_percent_of_the_mean_size": 4.6, "mean_absolute_difference_in_changes_between_members_as_percent_of_their_mean_size": 6.5}, "LC-ωPBE-D3(BJ) against ωB97M-V": {"on_each_member's_sign": {"agree": 3, "disagree": 0}, "on_each_pair's_order": {"agree": 2, "disagree": 0, "too_close_to_tell": 1}, "mean_difference": 0.533, "mean_absolute_difference_as_percent_of_the_mean_size": 4.5, "mean_absolute_difference_in_changes_between_members_as_percent_of_their_mean_size": 18.0}, "CCSD(T) against ωB97M-V": {"on_each_member's_sign": {"agree": 3, "disagree": 0}, "on_each_pair's_order": {"agree": 3, "disagree": 0}, "mean_difference": 1.33, "mean_absolute_difference_as_percent_of_the_mean_size": 1.6, "mean_absolute_difference_in_changes_between_members_as_percent_of_their_mean_size": 3.2}, "ωB97M-V in C-PCM against ωB97M-V": {"on_each_member's_sign": {"agree": 3, "disagree": 0}, "on_each_pair's_order": {"agree": 3, "disagree": 0}, "mean_difference": 7.27, "mean_absolute_difference_as_percent_of_the_mean_size": 8.7, "mean_absolute_difference_in_changes_between_members_as_percent_of_their_mean_size": 28.8}}}]}